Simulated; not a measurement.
{"material": "amorphous SiO₂/largely crystalline HfO₂ with an oxide layer of 75% Nb and 25% Mo", "family": "dipole layers between amorphous silica and largely crystalline hafnia", "design": {"dopant": "Mo", "codopant": "Nb", "share": 75}, "added_cations_1e14_per_cm2": {"Mo": 1.81, "Nb": 5.44}, "method": "Learned potentials made this structure. NEP89 quenched the two films, and PET-MAD relaxed them, and then, with every mass set to 25 u, melted the middle of the stack at 5000 K, held it at 3200 K for 4.5 ps, cooled it to 1400 K in 9 ps and then to 100 K, and relaxed it. r²SCAN at 500 eV (PAW, Γ point, dipole correction) then relaxed it for up to 12 steps, towards 0.12 eV/Å. Atoms tagged 0 stayed where the potentials put them, and those tagged 2 moved as one body. The undoped stacks' and crystalline oxides' values were calculated beforehand in the DFT code, with the same PAW files. A threshold shift is the vacuum step of a blank, which is the same stack with a layer of HfO₂, less this stack's.", "check_against_measurements": "This method missed its check: for six elements, differences between mean shifts were 0.32 V off, where 0.25 was allowed and predicting no change gives 0.44. That supports a large change's direction, and not its size. The other quantities are unchecked. No measured shift was compared for Mo. No measured shift was compared for Nb.", "limits": "There is no silicon channel, gate metal or fixed charge, and the layer was put at the interface by hand. The potentials have no explicit long-range electrostatics. PET-MAD's energies favour large dipoles more than r²SCAN's do, so it probably exaggerates differences between layers. The slab's free faces can set its gap. The melt's height is fixed by an assumed volume for each oxide, which the added thickness mostly repeats.", "note": "This is one small glass. Its step scatters from glass to glass by 0.6 to 1.2 V, depending on the layer, so only the mean of many is a prediction. A state's shares are as the DFT code divides it among the atoms, and another division would give other shares.", "zero_of_the_shifts": "The blank only adds HfO₂ to HfO₂, which should shift nothing, yet its vacuum step lies 0.26 ± 0.05 V from that of the stack with no layer, for an unknown cause. So the zero of these shifts is unsure by about that much, and those from the blank were mostly more negative than the measured ones. This layer's mean shift is negative from the blank and positive from the stack with no layer, so the calculation doesn't show which way it moves a threshold.", "threshold_shift_of_all_cells_V": {"mean": -0.178, "standard_error": 0.065, "cells": 124, "mean_from_the_stack_with_no_layer": 0.084}, "r2SCAN": {"vacuum_step_hafnia_less_silica_eV": -1.997, "slab_gap_eV": 2.803, "highest_filled_state_shares": {"O": 0.96, "Si": 0.03, "Hf": 0.0, "Mo": 0.0, "Nb": 0.0}, "lowest_empty_state_shares": {"O": 0.39, "Si": 0.0, "Hf": 0.05, "Mo": 0.55, "Nb": 0.01}, "threshold_shift_V": 0.316, "largest_force_left_eV_per_angstrom": 0.108, "dopants": {"Mo": {"effective_coordination_number": 3.93, "oxygen_bond_angstrom": 1.781, "share_of_its_oxygens_on_Si": 0.22, "share_of_its_oxygens_on_Hf": 0.56}, "Nb": {"effective_coordination_number": 4.66, "oxygen_bond_angstrom": 1.912, "share_of_its_oxygens_on_Si": 0.19, "share_of_its_oxygens_on_Hf": 0.62}}, "Si_O_Si_bridges": 44, "oxygens_on_one_Si": 8, "O_O_bonds": 0}, "structure_from_the_learned_potentials": {"cell_angstrom": [10.5, 10.5, 30.0], "elements": "O O Si O O Si O Si Si O O O Si O O O O O O O O O O Si O O O O O Si Si O Si Si O O O O Si O O O O Si Si O Si Si Si O O Si Si O Si O O O Si O O O Si O Si O O Si O O O Si O O Hf O O O Hf O Hf O O O O O O Hf O O Hf O O O O O Hf O Hf O Hf O Hf O Hf Hf O Hf Hf Hf O Hf O O Hf O O Hf O Hf O Hf O O O O O O O O Hf Hf O Hf O O O O Hf O Hf O O O O O O O O O Mo O O O Nb O O O O O O O O O Nb O Nb O Nb O Mo Nb Nb", "tags": "10111001000001111011110001100110010111100010001010000010110100100001101012122121121112211211112112221122221222212121212211221221111211122221121211111111111111111111111111111", "positions_angstrom": [[6.541, 7.645, 11.22], [4.267, 9.809, 8.709], [2.173, 0.875, 11.206], [1.037, 1.998, 11.312], [2.112, 4.611, 14.127], [1.011, 0.326, 6.662], [6.202, 9.382, 6.789], [8.781, 10.01, 12.622], [4.406, 6.244, 7.131], [1.91, 1.123, 5.561], [3.037, 5.492, 7.522], [6.726, 3.792, 5.101], [10.164, 8.204, 6.549], [1.161, 6.533, 9.83], [5.658, 4.034, 12.687], [3.762, 8.101, 11.101], [9.042, 3.214, 11.324], [7.624, 4.59, 7.519], [1.808, 9.952, 10.443], [7.737, 10.428, 13.806], [2.876, 0.563, 12.627], [3.208, 1.292, 9.989], [8.337, 10.475, 7.779], [10.288, 6.881, 9.091], [7.386, 8.302, 8.828], [1.941, 4.07, 9.301], [8.223, 9.536, 11.16], [5.408, 3.419, 7.383], [9.9, 5.67, 8.085], [4.198, 0.052, 13.411], [5.176, 8.13, 11.942], [10.489, 1.35, 7.368], [3.357, 1.663, 6.087], [1.784, 5.179, 10.482], [8.288, 2.269, 6.448], [0.805, 4.694, 11.667], [1.316, 0.963, 16.646], [1.857, 7.332, 13.084], [7.847, 8.152, 10.377], [9.252, 4.658, 5.597], [2.946, 2.609, 7.368], [0.332, 9.541, 5.936], [5.246, 9.637, 12.578], [2.288, 4.052, 7.697], [7.985, 3.82, 6.129], [8.599, 2.178, 9.083], [7.837, 2.808, 10.334], [4.647, 9.438, 7.168], [2.828, 10.378, 9.204], [0.233, 6.815, 5.914], [1.908, 10.267, 7.886], [6.268, 4.406, 8.372], [8.918, 1.454, 7.686], [4.84, 5.424, 5.765], [0.716, 4.619, 13.289], [10.433, 8.205, 8.164], [3.111, 5.616, 11.287], [6.738, 3.907, 9.829], [7.622, 9.087, 7.443], [9.126, 7.141, 10.238], [4.16, 0.255, 6.315], [5.475, 5.844, 8.339], [10.171, 2.331, 12.128], [4.175, 7.852, 6.921], [10.364, 5.351, 6.553], [8.543, 8.26, 6.39], [1.026, 4.237, 6.696], [3.151, 6.979, 12.204], [4.609, 7.031, 13.029], [4.233, 2.712, 5.171], [6.886, 1.836, 11.27], [5.255, 3.833, 5.786], [5.008, 1.444, 13.733], [6.704, 0.715, 24.838], [6.921, 2.296, 20.859], [6.707, 4.214, 24.848], [1.453, 0.713, 24.839], [7.587, 2.638, 14.012], [2.748, 9.455, 24.47], [0.594, 7.66, 21.369], [9.585, 5.082, 19.405], [9.474, 2.463, 23.079], [5.634, 4.064, 21.219], [3.874, 4.645, 17.542], [3.009, 2.42, 19.277], [9.146, 7.715, 24.891], [6.752, 5.961, 22.887], [7.392, 3.182, 17.814], [1.226, 6.649, 16.196], [6.749, 9.465, 22.881], [4.225, 4.012, 19.504], [5.541, 0.761, 21.257], [0.298, 1.916, 18.982], [6.296, 7.203, 17.36], [6.753, 2.471, 22.885], [9.354, 6.737, 18.084], [0.63, 7.72, 17.851], [1.501, 5.959, 22.887], [2.751, 2.459, 24.473], [6.705, 7.716, 24.84], [6.667, 9.555, 20.666], [8.582, 1.381, 17.874], [8.0, 9.461, 24.465], [4.221, 9.457, 23.079], [0.087, 0.713, 23.365], [8.001, 2.461, 24.469], [9.235, 7.729, 15.546], [8.001, 5.962, 24.472], [2.75, 5.957, 24.474], [0.086, 7.712, 23.366], [3.894, 7.709, 24.897], [2.215, 6.184, 20.86], [3.899, 4.207, 24.899], [3.051, 8.05, 20.869], [5.335, 7.709, 23.369], [8.196, 6.056, 20.35], [4.223, 5.959, 23.086], [9.53, 0.125, 19.256], [1.452, 7.709, 24.842], [0.09, 4.212, 23.369], [4.187, 5.97, 20.014], [2.423, 5.142, 15.978], [9.145, 0.709, 24.89], [9.472, 9.463, 23.073], [0.401, 0.672, 21.227], [3.893, 0.704, 24.892], [1.503, 2.469, 22.886], [9.528, 1.687, 15.584], [0.141, 4.092, 20.974], [8.05, 9.067, 19.275], [6.289, 5.959, 20.651], [5.34, 4.211, 23.373], [5.849, 7.789, 21.252], [1.432, 2.491, 20.647], [5.388, 9.756, 19.165], [4.226, 2.462, 23.086], [1.499, 9.46, 22.883], [9.149, 4.21, 24.893], [5.335, 0.709, 23.367], [8.107, 0.667, 20.688], [8.178, 8.26, 17.281], [1.456, 4.212, 24.847], [1.086, 6.124, 19.182], [9.473, 5.962, 23.083], [6.143, 4.861, 18.685], [7.298, 9.819, 16.382], [2.922, 0.208, 20.33], [1.258, 3.695, 16.743], [2.448, 8.707, 17.486], [3.78, 9.92, 14.823], [6.272, 2.493, 12.912], [9.259, 3.965, 17.63], [8.113, 3.434, 19.789], [6.693, 4.64, 16.199], [7.812, 0.872, 15.557], [3.834, 0.567, 17.348], [4.31, 6.121, 15.662], [9.628, 0.853, 12.413], [6.594, 2.022, 16.325], [2.719, 4.173, 20.944], [1.151, 9.122, 15.14], [9.745, 8.774, 13.075], [0.026, 3.153, 13.472], [9.847, 9.374, 17.492], [1.725, 9.31, 20.93], [5.691, 2.302, 19.107], [0.055, 2.335, 17.075], [10.279, 5.815, 13.847], [0.125, 7.657, 14.305], [0.638, 9.254, 19.412], [5.497, 5.681, 16.91], [4.287, 0.75, 19.061], [2.431, 9.998, 16.194]]}, "structure_after_r2SCAN": {"cell_angstrom": [10.5, 10.5, 30.0], "elements": "O O Si O O Si O Si Si O O O Si O O O O O O O O O O Si O O O O O Si Si O Si Si O O O O Si O O O O Si Si O Si Si Si O O Si Si O Si O O O Si O O O Si O Si O O Si O O O Si O O Hf O O O Hf O Hf O O O O O O Hf O O Hf O O O O O Hf O Hf O Hf O Hf O Hf Hf O Hf Hf Hf O Hf O O Hf O O Hf O Hf O Hf O O O O O O O O Hf Hf O Hf O O O O Hf O Hf O O O O O O O O O Mo O O O Nb O O O O O O O O O Nb O Nb O Nb O Mo Nb Nb", "tags": "10111001000001111011110001100110010111100010001010000010110100100001101012122121121112211211112112221122221222212121212211221221111211122221121211111111111111111111111111111", "positions_angstrom": [[6.565, 7.561, 11.196], [4.267, 9.809, 8.709], [2.171, 0.78, 11.216], [0.981, 1.841, 11.292], [2.264, 4.328, 14.039], [1.011, 0.326, 6.662], [6.202, 9.382, 6.789], [8.878, 9.789, 12.63], [4.406, 6.244, 7.131], [1.91, 1.123, 5.561], [3.037, 5.492, 7.522], [6.726, 3.792, 5.101], [10.164, 8.204, 6.549], [1.141, 6.484, 9.862], [6.023, 3.975, 12.966], [3.813, 8.002, 11.033], [9.018, 3.09, 11.389], [7.624, 4.59, 7.519], [1.849, 9.859, 10.434], [7.853, 10.013, 13.874], [2.884, 0.474, 12.632], [3.187, 1.259, 10.009], [8.337, 10.475, 7.779], [10.288, 6.881, 9.091], [7.386, 8.302, 8.828], [1.914, 4.02, 9.278], [8.27, 9.434, 11.167], [5.408, 3.419, 7.383], [9.9, 5.67, 8.085], [4.247, -0.016, 13.358], [5.208, 8.075, 11.899], [10.489, 1.35, 7.368], [3.357, 1.663, 6.087], [1.784, 5.112, 10.461], [8.288, 2.269, 6.448], [0.875, 4.533, 11.653], [1.569, 0.477, 16.743], [1.919, 7.143, 12.974], [7.852, 8.088, 10.358], [9.252, 4.658, 5.597], [2.946, 2.609, 7.368], [0.332, 9.541, 5.936], [5.284, 9.605, 12.47], [2.288, 4.052, 7.697], [7.985, 3.82, 6.129], [8.599, 2.178, 9.083], [7.821, 2.771, 10.344], [4.647, 9.438, 7.168], [2.829, 10.359, 9.199], [0.233, 6.815, 5.914], [1.908, 10.267, 7.886], [6.268, 4.406, 8.372], [8.918, 1.454, 7.686], [4.84, 5.424, 5.765], [0.834, 4.397, 13.268], [10.433, 8.205, 8.164], [3.168, 5.504, 11.199], [6.747, 3.893, 9.83], [7.622, 9.087, 7.443], [9.118, 7.079, 10.222], [4.16, 0.255, 6.315], [5.475, 5.844, 8.339], [10.147, 2.169, 12.154], [4.175, 7.852, 6.921], [10.364, 5.351, 6.553], [8.543, 8.26, 6.39], [1.026, 4.237, 6.696], [3.235, 6.857, 12.112], [4.649, 6.971, 12.988], [4.233, 2.712, 5.171], [6.858, 1.791, 11.262], [5.255, 3.833, 5.786], [5.013, 1.397, 13.708], [7.047, 0.172, 24.824], [7.246, 1.768, 20.84], [7.05, 3.672, 24.834], [1.796, 0.17, 24.825], [7.761, 2.189, 14.061], [3.092, 8.912, 24.456], [0.883, 7.113, 21.337], [9.876, 4.619, 19.371], [9.817, 1.92, 23.065], [5.942, 3.519, 21.208], [4.145, 4.152, 17.528], [3.343, 1.817, 19.35], [9.489, 7.172, 24.877], [7.095, 5.418, 22.872], [7.655, 2.704, 17.812], [1.525, 6.173, 16.188], [7.092, 8.922, 22.867], [4.52, 3.472, 19.478], [5.876, 0.216, 21.238], [0.55, 1.48, 18.978], [6.585, 6.672, 17.343], [7.096, 1.928, 22.87], [9.655, 6.232, 18.014], [0.941, 7.224, 17.828], [1.844, 5.416, 22.872], [3.094, 1.916, 24.458], [7.048, 7.173, 24.826], [7.015, 9.015, 20.645], [8.858, 0.89, 17.828], [8.343, 8.918, 24.451], [4.564, 8.914, 23.065], [0.43, 0.17, 23.351], [8.344, 1.918, 24.455], [9.41, 7.395, 15.479], [8.344, 5.419, 24.458], [3.093, 5.414, 24.46], [0.429, 7.169, 23.352], [4.237, 7.166, 24.883], [2.494, 5.635, 20.84], [4.242, 3.664, 24.884], [3.353, 7.462, 20.954], [5.678, 7.166, 23.355], [8.477, 5.58, 20.294], [4.566, 5.416, 23.072], [9.845, -0.396, 19.196], [1.796, 7.166, 24.828], [0.433, 3.669, 23.355], [4.484, 5.424, 20.007], [2.69, 4.688, 15.908], [9.488, 0.166, 24.876], [9.815, 8.92, 23.059], [0.791, 0.141, 21.211], [4.236, 0.161, 24.878], [1.846, 1.926, 22.871], [9.798, 1.214, 15.561], [0.45, 3.627, 20.975], [8.403, 8.538, 19.272], [6.576, 5.423, 20.631], [5.683, 3.668, 23.359], [6.179, 7.259, 21.233], [1.698, 2.002, 20.624], [5.794, 9.232, 19.102], [4.569, 1.918, 23.071], [1.842, 8.917, 22.869], [9.492, 3.667, 24.878], [5.678, 0.166, 23.353], [8.441, 0.153, 20.651], [8.45, 7.759, 17.247], [1.799, 3.669, 24.833], [1.377, 5.615, 19.147], [9.816, 5.419, 23.068], [6.42, 4.335, 18.674], [7.533, 9.359, 16.464], [3.313, -0.501, 20.217], [1.538, 3.205, 16.638], [2.751, 8.231, 17.439], [3.906, 9.732, 14.728], [6.421, 2.35, 12.998], [9.538, 3.481, 17.609], [8.409, 2.95, 19.783], [6.97, 4.112, 16.202], [8.043, 0.398, 15.622], [4.161, 0.065, 17.313], [4.608, 5.595, 15.616], [9.614, 0.7, 12.476], [6.806, 1.527, 16.371], [3.013, 3.639, 20.908], [1.357, 8.719, 15.171], [9.907, 8.581, 12.997], [0.079, 2.971, 13.483], [10.136, 8.875, 17.476], [2.041, 8.758, 20.912], [6.017, 1.776, 19.096], [0.298, 1.896, 17.036], [10.419, 5.587, 13.846], [0.283, 7.432, 14.205], [0.944, 8.732, 19.396], [5.766, 5.161, 16.894], [4.646, 0.189, 19.024], [2.686, 9.579, 16.206]]}, "run_times": ["melt and quench of 2 cells with the learned potential PET-MAD, 64 runs (173 atoms): 2,499 to 8,274 s each on 4 vCPUs (AMD EPYC, Intel Xeon).", "r²SCAN relaxation, 127 runs (173 atoms): 129 to 1,338 s each on 16 vCPUs (AMD EPYC, Intel Xeon).", "HSE06 single point, 4 runs (173 atoms): 445 to 1,099 s each on 16 vCPUs (AMD EPYC, Intel Xeon)."]}